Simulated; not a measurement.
{"formula": "LaCo2Si", "space_group": "R-3m", "property": "relaxed structure and formation energy", "method": {"name": "r²SCAN", "program": "dft", "known_error": "On magnetic metals in our tests, it missed measured formation enthalpies by 0.08 eV per atom and volumes by 2% on average. Its competing phases and elements may have used any of our builds. Put on one zero, their energies agreed within 0.13 meV per atom in nine of ten, but about one magnetic run in fifty ended in another state."}, "notes": ["A learned potential took the relaxation's first steps, and DFT finished it. No distortion of lower symmetry was looked for, except any that an order of spins or orbitals brings, so the crystal may be unstable against one.", "The hull is built from a list of measured and predicted phases of these elements, in the same method. Most of those were relaxed by a learned potential and then loosely by DFT, which in a few left the potential's cell as it was.", "In our tests the cohesive energies of 22 transition metals missed by 0.4 eV per atom on average, and a compound carries its elements' errors in proportion.", "The states at the Fermi level are averaged over about 0.1 eV.", "The formation energy is relative to double hcp La, ferromagnetic fcc Co (lower in r²SCAN than its usual form) and diamond Si.", "Our list of phases has no other structure of this formula, so none was compared.", "r²SCAN puts the magnetic metals Cr, Fe and Co too low in energy beside many of their compounds, so one that has been made can seem unstable, most of all where that element is among its competing phases. In our tests, the formation energies of CoSb, Co₂P, Zr₂Co, HfCo₂, FeGe, FeSi and Cr₃Si lay about 0.1 to 0.2 eV per atom above measured ones, but those of Pt's alloys with Cr or Fe (CrPt₃, FePt, FePt₃ and Fe₃Pt) lay about as far below.", "r²SCAN can give a metal moments that are too large, or that the real one lacks, and can choose the wrong order."], "structure": {"cell": {"a": 4.074, "c": 15.489}, "sites": [["La", "3a", 0, 0, 0], ["Co", "6c", 0, 0, 0.1814], ["Si", "3b", 0, 0, 0.5]], "relaxed_in": "r²SCAN", "before_relaxation": {"source": "a calculated one from the Alexandria database", "space_group": "R-3m", "cell": {"a": 4.033, "c": 14.874}, "sites": [["La", "3a", 0, 0, 0], ["Co", "6c", 0, 0, 0.1909], ["Si", "3b", 0, 0, 0.5]]}}, "values": {"formation_energy_eV_per_atom": -0.382, "energy_above_hull_meV_per_atom": 99, "cohesive_energy_eV_per_atom": 4.89, "band_gap_eV": 0.0, "states_at_fermi_level_per_eV_per_atom": 0.78, "unenhanced_sommerfeld_coefficient_mJ_per_K2_per_mol_of_atoms": 1.85, "density_g_per_cm3": 6.38, "volume_Å3_per_atom": 18.55, "magnetic_order": "antiferromagnetic", "kind_of_order_is_decided_in_this_method": true, "net_moment_μB_per_formula_unit": 0.0, "dimensions_of_bonding": 3, "is_polar": false, "nearest_neighbours_Å": {"Co–Si": 2.36, "La–Co": 2.81}, "neighbours": {"La": "8 Co (2 at 2.81 and 6 at 3.33 Å, the nearest two 180° apart) and 6 Si at 3.49 Å", "Co": "3 Si at 2.36 Å, 3 Co at 2.40 Å and 4 La (1 at 2.81 and 3 at 3.33 Å)", "Si": "6 Co at 2.36 Å and 6 La at 3.49 Å [distorted icosahedron]"}, "lowest_mixture_of_other_formulas": [{"formula": "LaCoSi", "space_group": "P4/nmm", "share_of_atoms": 0.75, "formation_energy_eV_per_atom": -0.642, "structure_is_from": "the Materials Project"}, {"formula": "Co", "share_of_atoms": 0.25}], "energy_above_that_mixture_meV_per_atom": 99}, "notes_on_the_results": {"notes": ["The relaxed crystal is itself among the listed phases, one built by analogy with a form of LaNi₂Si."]}, "run_times": {"relaxation_and_ground_state": ["The learned potential PET-OMat, first guess at the structure, which DFT may not use (4 atoms): 4 s on 4 vCPUs (AMD EPYC).", "r²SCAN single point, 8 runs: from 7 s (4 atoms, 500 k-points, light settings) to 32 s (8 atoms, 250 k-points, spin-polarised, light settings) on 4 vCPUs (Intel Xeon), summing to 2.4 min.", "r²SCAN single point, 4 runs (8 atoms, spin-polarised): from 12 s (392 k-points, light settings) to 32 s (750 k-points) on 16 vCPUs (Intel Xeon), summing to 79 s.", "r²SCAN relaxation (4 atoms, 675 k-points, spin-polarised, 12 steps): 1.7 min on 4 vCPUs (Intel Xeon).", "r²SCAN relaxation, 4 runs (spin-polarised): from 31 s (4 atoms, 3,584 k-points, 4 steps) to 46 s (8 atoms, 2,000 k-points, 4 steps) on 16 vCPUs (Intel Xeon), summing to 2.5 min.", "r²SCAN single point (4 atoms, 500 k-points, spin-polarised, light settings): 56 s on 4 vCPUs (Intel Xeon).", "r²SCAN single point with band energies (8 atoms, 2,000 k-points, bands at 180 k-points, spin-polarised): 33 s on 16 vCPUs (Intel Xeon).", "Together these used 91 vCPU-minutes."]}}